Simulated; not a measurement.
{"formula": "Tl2BeI4", "space_group": "P2_1", "property": "electric field gradients and quadrupole couplings", "method": {"name": "r²SCAN+rVV10", "program": "dft", "known_error": "In our tests on 74 crystals, 83 quadrupole couplings of various elements lay typically 10% from the measured ones, and within 25% four times in five, though small ones can be far off."}, "notes": ["The gradients are for atoms at rest. Vzz is the tensor's principal value of largest size. A coupling is the size of eQVzz/h, for the isotope's tabulated quadrupole moment Q (Stone, IAEA, INDC(NDS)-0833, 2021). A site's number counts its element's sites in the structure's order.", "Spin–orbit coupling is left out, which can move the gradients at and beside Tl and I. In our tests it moved some heavy elements' by next to nothing, and Bi's in Bi₂Se₃ by over half.", "We haven't compared a gradient at Tl1 and Tl2 with measurement, so the known error doesn't cover it.", "The remaining notes are on the crystal's structure and ground state.", "Without spin–orbit coupling, the gap in r²SCAN+rVV10 of a halide of Tl or Pb is typically about 10% too narrow.", "With spin–orbit coupling a gap in r²SCAN+rVV10 is usually too narrow, so it needn't be nearer the real one than the gap without."], "caution": "Some of these results are doubtful; see the notes after them.", "values": {"sites": {"Tl1": {"Vzz_1e21_V_per_m2": -7.38, "asymmetry": 0.83}, "Tl2": {"Vzz_1e21_V_per_m2": 2.38, "asymmetry": 0.95}, "Be": {"Vzz_1e21_V_per_m2": 0.028, "asymmetry": 0.55, "isotope": "9Be", "quadrupole_coupling_size_MHz": 0.036, "highest_NQR_line_MHz": 0.019}, "I1": {"Vzz_1e21_V_per_m2": 18.1, "asymmetry": 0.05, "Vzz_axis": "towards a neighbouring Be", "isotope": "127I", "quadrupole_coupling_size_MHz": 302, "highest_NQR_line_MHz": 90.5}, "I2": {"Vzz_1e21_V_per_m2": 18.2, "asymmetry": 0.1, "Vzz_axis": "towards a neighbouring Be", "isotope": "127I", "quadrupole_coupling_size_MHz": 303, "highest_NQR_line_MHz": 90.9}, "I3": {"Vzz_1e21_V_per_m2": 27.6, "asymmetry": 0.36, "Vzz_axis": "towards a neighbouring Be", "isotope": "127I", "quadrupole_coupling_size_MHz": 460, "highest_NQR_line_MHz": 135}, "I4": {"Vzz_1e21_V_per_m2": 27.9, "asymmetry": 0.2, "Vzz_axis": "towards a neighbouring Be", "isotope": "127I", "quadrupole_coupling_size_MHz": 464, "highest_NQR_line_MHz": 138}}}, "structure": {"cell": {"a": 7.216, "b": 7.7, "c": 9.766, "beta": 109.61}, "sites": [["Tl", "2a", 0.1977, 0.0055, 0.0365], ["Tl", "2a", 0.2918, 1, 0.5884], ["Be", "2a", 0.1965, 0.5279, 0.7838], ["I", "2a", 0.0296, 0.2694, 0.2862], ["I", "2a", -0.0052, 0.2711, 0.7232], ["I", "2a", 0.3659, 0.5411, 0.0454], ["I", "2a", 0.4182, 0.5347, 0.6464]], "relaxed_in": "r²SCAN+rVV10", "starting_structure": "a guess, made by putting other elements into another crystal's structure, and relaxing or resizing it with learned potentials"}, "ground_state": {"method": "r²SCAN+rVV10", "program": "dft", "energy_above_hull_meV_per_atom": 0, "magnetic_order": "none"}, "notes_on_the_results": {"notes": ["By Löwdin's projections, I2's p orbital along the axis of Vzz holds 1.60 electrons, and the two across it 1.77 each on average; I3's p orbital along the axis of Vzz holds 1.57 electrons, and the two across it 1.81 each on average; I4's p orbital along the axis of Vzz holds 1.56 electrons, and the two across it 1.81 each on average. These counts move charge from anions to cations, so they compare only between sites with like neighbours, and to about 0.03 electron. In our tests such counts followed large changes of a gradient, but not always those of about 10%.", "Where the asymmetry is near 1, Vzz's sign and axis say little."]}, "run_times": {"this_property": ["r²SCAN+rVV10 single point with electric field gradients (14 atoms, 72 k-points): 13 s on 16 vCPUs (AMD EPYC).", "r²SCAN+rVV10 single point (14 atoms, 72 k-points): 17 s on 16 vCPUs (AMD EPYC).", "Together these used 8.0 vCPU-minutes."]}}